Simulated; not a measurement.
{"fragment": "CH2OH", "formula": "CH3O", "covered_by": "N(CH3)2*, 4 in the cell, or 3.6 a nm²", "face": "Mo(321)", "about": "Part of a network of reactions for the thermal atomic layer deposition of Mo on itself. The slab was cut from the crystal at rev-vdW-DF2's lattice (a = 3.149 Å), and is 8.2 Å thick, with its lowest 45% of atoms held. It has narrow (110) terraces, between close-packed steps. In rev-vdW-DF2's tests of this slab with Cl, CO and an adatom, a finer k-mesh than the energies' moved an energy of adsorption by up to 0.02 eV (0.9%), a wider cell (where the site was the same) by 0.010 eV (0.5%), and more held layers by 0.007 eV (0.4%), where the percentages are of those energies' mean size.", "method": "Plane-wave PAW DFT in our DFT code. rev-vdW-DF2 made the structures and vibrations, from starts that learned potentials proposed, and r²SCAN+rVV10, optB88-vdW and RPBE are single points on those structures. optB88-vdW is close kin to rev-vdW-DF2, so their agreement shows little. RPBE has no dispersion, so it binds large fragments too weakly, to the slab and to each other. A star marks what is adsorbed. Energies are electronic, with no zero-point energy unless they say so. PET-MAD ran with D3 dispersion. The slab is Mo66, with its lowest 30 atoms held, in a cell of 1.11 nm² by 25 Å, with a dipole correction. Its k-mesh is 2×2 shifted for structures and 3×3 for energies, which are extrapolated from a Gaussian smearing of 0.2 eV. Each energy had a search for lower electronic states. rev-vdW-DF2's also tested for a magnet, and the other methods have spin only where it found one. In a bond or a structure the slab's atoms are marked (s) and the layer's (l), and z is from the slab's highest atom under the layer alone. Atoms count as bonded within 1.22 times the sum of their covalent radii plus 0.1 Å, and hollows of different stacking aren't told apart. Wavenumbers are with the slab held still, so by the reduced mass the stretch of a bond to one of its atoms is too low, by up to about half where that atom is much the lighter. The layer is held still too, so the stretch of a heavy atom's bond to one of its light atoms can be several times too low. The layer's copies are spectators, and whatever the equation names is added to them. Every structure has that same count, which stay whole on the slab but are arranged anew, and its energy is taken against the layer alone, as its own search arranged it, which needn't be the lowest way. What is added can squeeze the spectators into the rest of a small cell, which can cost more than on a wide face at this coverage. Only a metal atom that is added, bare or in a complex, may bond to spectators, and not if one of its ligands is their like. Any other bond to one counts as another species, and so as another step. Whether such a layer would form, or last at a process's temperature, isn't tested here.", "the_layer_alone_in_rev-vdW-DF2": {"copies_by_their_bonds": {"N to 2 Mo": 4}}, "known_errors": ["Against 9 binding energies of H, O and small molecules on Ru, Rh and Ir, derived from measurements, the mean absolute error was 0.33 eV (29% of the mean size) in rev-vdW-DF2, 0.49 (43%) in r²SCAN+rVV10, 0.33 (29%) in optB88-vdW and 0.29 (25%) in RPBE. In rev-vdW-DF2, all of them were too strong. RPBE's error is mostly that of NH₃ and two alkanes, which it binds too weakly or not at all. In rev-vdW-DF2, 7 differences between them of over 0.2 eV (0.61 on average) were 25% off, and 100% had the right sign. So rev-vdW-DF2 missed our pass mark (0.2 eV and 25%, with differences under 50% off and 85% right in sign). Trends between faces are barely tested. No measured case had a halogen, a precursor or a large ligand, or was on Mo or a compound.", "That check is of clean faces. Among spectators only two values were checked, water's binding among O on Ru and CO's barrier to burning among O on Rh (with 0.44 of a layer, against the measured 0.5), and the mean absolute error was 0.18 eV (20% of the mean size) in rev-vdW-DF2, 0.33 (37%) in r²SCAN+rVV10, 0.18 (21%) in optB88-vdW and 0.27 (30%) in RPBE. These are too few for a pass.", "A lower arrangement may exist. A fragment that is no step's reactant has seldom had such a start.", "Of 161 random states and tops on covered faces, a search twice as long from another seed found one lower by over 0.1 eV for 29 (18%), by 1.12 eV at most, and only a higher one for 25. It found one for 1 of the 2 that had none.", "In 14 random cases with no spin in the narrower cells, VASP's r²SCAN+rVV10 gave the saddles' heights over their two ends within 0.008 eV of this program's on average (1.0% of their mean size), and 0.04 eV at worst."], "search": "The learned potential PET-MAD relaxed 68 starts, and then 32 changes to the lowest. Some were set aside, as a spectator broke up (6 starts); it bonded to a spectator (2 starts); it broke up (1 start). Another learned potential relaxed the lowest again. DFT relaxed 5 of the proposed structures.", "reaction": "CH4(g) + H2O(g) → CH2OH* + 1.5 H2(g)", "its_energy_eV": {"covered": {"rev-vdW-DF2": 1.42, "r²SCAN+rVV10": 1.37, "optB88-vdW": 1.42, "RPBE": 2.65, "range": "1.28 eV, 75% of their mean size (0.05 eV without RPBE)", "signs": "agree"}, "clean": {"rev-vdW-DF2": 0.3, "r²SCAN+rVV10": 0.24, "optB88-vdW": 0.29, "RPBE": 0.98}}, "rise_from_the_clean_face_eV": {"rev-vdW-DF2": 1.12, "r²SCAN+rVV10": 1.13, "optB88-vdW": 1.14, "RPBE": 1.67, "range": "0.55 eV, 43% of their mean size (0.02 eV without RPBE)", "signs": "agree"}, "in_rev-vdW-DF2": {"bonded": "C to 2 Mo; O to 1 Mo", "bonded_on_the_clean_face": "C to 2 Mo; O to 1 Mo", "bonds_to_the_slab_Å": {"C1–Mo(s)": [2.28, 2.5], "O4–Mo(s)": [2.25]}, "own_bonds_Å": {"C1–H2": 1.1, "C1–H3": 1.1, "C1–O4": 1.46, "O4–H5": 1.0}, "bader_charge_e": -0.46, "bader_charges_e": {"C1": 0.04, "H2": 0.01, "H3": 0.03, "O4": -1.06, "H5": 0.52}, "work_function_eV": {"the_layer_alone": 3.26, "with_it": 3.21}, "wavenumbers_cm-1": "124 151 192 293 403 597 652 852 1077 1128 1286 1385 2949 3028 3064", "to_the_nearest_spectators_Å": ["H3–H(l) 2.01", "H5–H(l) 2.66", "O4–H(l) 3.12"], "structure_Å": "C1 0.00 0.00 1.66; H2 -0.47 -0.35 2.59; H3 0.16 1.09 1.67; O4 1.31 -0.65 1.60; H5 1.91 -0.09 1.02; Mo(s) -1.70 0.54 -0.09; Mo(s) 0.11 -1.41 -0.13; H(l) -0.95 2.20 2.93; H(l) 3.65 1.74 1.85; H(l) 3.58 -2.39 2.86"}, "run_times": ["a search for a fragment's layers with the learned potential PET-MAD (156 atoms): 4,475 s on 16 vCPUs (AMD EPYC).", "anneals by molecular dynamics, and relaxations with a learned potential, and not DFT (102 atoms): 119 s on one shared H100.", "relaxations with a learned potential, and not DFT, 2 runs (102 to 107 atoms): 1 to 2 s each on one shared H100.", "rev-vdW-DF2 relaxation of a slab in our DFT code, 9 runs (102 to 107 atoms): 130 to 377 s each on 16 vCPUs (AMD EPYC, Intel Xeon).", "rev-vdW-DF2 single point on a slab in our DFT code, with a search for lower electronic states, 3 runs (102 to 107 atoms): 28 to 530 s each on 16 vCPUs (AMD EPYC).", "a search for a fragment's poses with the learned potential PET-MAD (71 atoms): 143 s on 16 vCPUs (AMD EPYC).", "a search for a fragment's poses among spectators with the learned potential PET-MAD (107 atoms): 781 s on 16 vCPUs (Intel Xeon).", "r²SCAN+rVV10 single point on a slab in our DFT code, with a search for lower electronic states, 2 runs (102 to 107 atoms): 228 to 555 s each on 16 vCPUs (AMD EPYC, Intel Xeon).", "optB88-vdW single point on a slab in our DFT code, with a search for lower electronic states, 2 runs (102 to 107 atoms): 95 to 272 s each on 16 vCPUs (AMD EPYC, Intel Xeon).", "RPBE single point on a slab in our DFT code, with a search for lower electronic states, 2 runs (102 to 107 atoms): 39 to 81 s each on 16 vCPUs (AMD EPYC).", "rev-vdW-DF2 force constants of an adsorbate by finite differences in our DFT code (107 atoms): 578 s on 16 vCPUs (AMD EPYC)."]}